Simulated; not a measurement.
{"formula": "TlBr", "space_group": "Pm-3m", "property": "an insulator's quasiparticle gap, as photoemission measures it", "method": {"name": "G₀W₀, starting from the crystal as relaxed in r²SCAN+rVV10", "program": "dft", "settings": {"start": "r²SCAN"}, "as_run": ["G₀W₀ from r²SCAN, by the DFT code, on the structure that r²SCAN+rVV10 relaxed in the DFT code, with the screening's full dependence on frequency and without spin–orbit coupling or phonons."], "by_quantity": ["band gap, least direct gap: G₀W₀ from r²SCAN"], "in_general": "One step of many-body perturbation theory corrects a starting functional's band edges for screened exchange and correlation. Excitons, phonons and spin–orbit coupling, which usually lower absorption edges, are left out. Started from r²SCAN it averaged 0.1 eV above 24 simple solids' measured gaps, and started from HSE06 0.3, scattering by 0.2. From r²SCAN, shallow filled d levels left gaps too narrow, by 1.4 eV in CuCl and 0.5 in ZnO, probably partly because our basis is incomplete. The DFT code calculates the quasiparticle levels. Our own scripts extrapolate them in plane waves and k-points, interpolate the corrections onto the crystal's denser bands, and for heavy atoms may estimate spin–orbit coupling from its effect in r²SCAN."}, "notes": ["G₀W₀ from r²SCAN, by the DFT code, on the structure that r²SCAN+rVV10 relaxed in the DFT code, with the screening's full dependence on frequency and without spin–orbit coupling or phonons."], "structure": {"cell": {"a": 3.946}, "sites": [["Tl", "1a", 0, 0, 0], ["Br", "1b", 0.5, 0.5, 0.5]], "relaxed_in": "r²SCAN+rVV10", "starting_structure": "a measured one from the Crystallography Open Database"}, "values": {"band_gap_by_G₀W₀_from_r²SCAN_in_eV": 3.27, "least_direct_gap_by_G₀W₀_from_r²SCAN_in_eV": 3.27, "excess_of_the_least_direct_gap_over_the_band_gap_by_G₀W₀_from_r²SCAN_in_eV": 0}, "notes_on_the_results": {"notes": ["Band gap by G₀W₀: 3.27 eV, direct, at X.", "In r²SCAN without rVV10, G₀W₀'s two edge states lie 2.23 eV apart. With bare exact exchange in place of r²SCAN's exchange and correlation they would lie 7.4 eV apart, so screening takes back 4.1 eV. The quasiparticles' weights Z are 0.79 at the top and 0.82 at the bottom.", "Convergence: 256 k-points, with the screening and the empty bands cut off at 100 eV, give an unconverged 2.98 eV. Extrapolating the mesh, from 128 and 256 points, changes that by 0.00 eV. Extrapolating the basis, by runs with harder PAW files and cutoffs of up to 600 eV on a coarser mesh, changes it by +0.28 eV. The numerical error is about ±0.06 eV, mostly from the basis.", "Spin–orbit coupling narrows r²SCAN's gap by 0.76 eV. Its effect varies with k, and applied point by point it would leave G₀W₀ with about 2.64 eV."], "on_the_method": {"caveats": ["The numerical error is about ±0.06 eV, mostly from the basis."], "uncertainty_of_the_calculation": {"band gap": "0.06 eV"}}}, "run_times": {"this_calculation": ["G₀W₀@r²SCAN quasiparticle energies with their ground state, 6 runs (2 atoms): from 3 s (2×2×2 k-mesh, 150 bands, 100 eV screening cutoff) to 2.4 min (2×2×2 k-mesh, 1,135 bands, 400 eV screening cutoff) on 4 vCPUs (Intel Xeon), summing to 4.4 min.", "G₀W₀@r²SCAN quasiparticle energies with their ground state (2 atoms, 2×2×2 k-mesh, 2,070 bands, 600 eV screening cutoff): 5.3 min on 16 vCPUs (Intel Xeon).", "r²SCAN+rVV10 single point with band energies (2 atoms, 128 k-points, bands at 17 k-points): 2 s on 4 vCPUs (Intel Xeon).", "r²SCAN single point, 2 runs (2 atoms): 1 s (128 k-points) and 1 s (686 k-points) on 4 vCPUs (Intel Xeon).", "r²SCAN single point with band energies, 2 runs (2 atoms, 128 k-points): 1 s (bands at 45 k-points) and 1 s (bands at 6 k-points) on 4 vCPUs (Intel Xeon).", "r²SCAN+SOC single point with band energies (2 atoms, 128 k-points, with a search for the band edges over many further k-points): 7 s on 4 vCPUs (Intel Xeon).", "Together these used 1.7 vCPU-hours."]}}